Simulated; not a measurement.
{"formula": "TiMn3Co4", "space_group": "Im-3m", "property": "relaxed structure and formation energy", "method": {"name": "r²SCAN", "program": "dft", "known_error": "On magnetic metals in our tests, it missed measured formation enthalpies by 0.08 eV per atom and volumes by 2% on average. Its competing phases and elements may have used any of our builds. Put on one zero, their energies agreed within 0.13 meV per atom in nine of ten, but about one magnetic run in fifty ended in another state."}, "notes": ["A learned potential took the relaxation's first steps, and DFT finished it. No distortion of lower symmetry was looked for, except any that an order of spins or orbitals brings, so the crystal may be unstable against one.", "The hull is built from a list of measured and predicted phases of these elements, in the same method. Most of those were relaxed by a learned potential and then loosely by DFT, which in a few left the potential's cell as it was.", "In our tests the cohesive energies of 22 transition metals missed by 0.4 eV per atom on average, and a compound carries its elements' errors in proportion.", "The states at the Fermi level are averaged over about 0.1 eV.", "The formation energy is relative to ω-Ti (lower in r²SCAN than its usual form), antiferromagnetic δ-Mn (lower in r²SCAN than its usual form) and ferromagnetic fcc Co (lower in r²SCAN than its usual form).", "Our list of phases has no other structure of this formula, so none was compared.", "r²SCAN puts the magnetic metals Cr, Fe and Co too low in energy beside many of their compounds, so one that has been made can seem unstable, most of all where that element is among its competing phases. In our tests, the formation energies of CoSb, Co₂P, Zr₂Co, HfCo₂, FeGe, FeSi and Cr₃Si lay about 0.1 to 0.2 eV per atom above measured ones, but those of Pt's alloys with Cr or Fe (CrPt₃, FePt, FePt₃ and Fe₃Pt) lay about as far below.", "r²SCAN can give a metal moments that are too large, or that the real one lacks, and can choose the wrong order.", "r²SCAN's large moments on Mn made several metals' volumes over 5% too large in our tests."], "values": {"formation_energy_eV_per_atom": -0.277, "energy_above_hull_meV_per_atom": 6, "cohesive_energy_eV_per_atom": 4.44, "band_gap_eV": 0.0, "states_at_fermi_level_per_eV_per_atom": 0.48, "unenhanced_sommerfeld_coefficient_mJ_per_K2_per_mol_of_atoms": 1.13, "density_g_per_cm3": 7.77, "volume_Å3_per_atom": 11.98, "magnetic_order": "ferrimagnetic", "kind_of_order_is_decided_in_this_method": true, "net_moment_μB_per_formula_unit": 13.16, "dimensions_of_bonding": 3, "is_polar": false, "nearest_neighbours_Å": {"Mn–Co": 2.5, "Ti–Co": 2.5}, "neighbours": {"Ti": "8 Co at 2.50 Å and 6 Mn at 2.88 Å", "Mn": "8 Co at 2.50 Å, 2 Ti at 2.88 Å and 4 Mn at 2.88 Å", "Co": "2 Ti at 2.50 Å, 6 Mn at 2.50 Å and 6 Co at 2.88 Å"}, "lowest_mixture_of_other_formulas": [{"formula": "TiMnCo2", "space_group": "Fm-3m", "share_of_atoms": 0.5, "formation_energy_eV_per_atom": -0.378, "structure_is_from": "the Materials Project"}, {"formula": "MnCo2", "space_group": "Cmmm", "share_of_atoms": 0.25, "formation_energy_eV_per_atom": -0.151, "structure_is_from": "our own calculations"}, {"formula": "Mn2Co", "space_group": "I4/mmm", "share_of_atoms": 0.25, "formation_energy_eV_per_atom": -0.227, "structure_is_from": "our own calculations"}], "energy_above_that_mixture_meV_per_atom": 6}, "structure": {"cell": {"a": 5.766}, "sites": [["Ti", "2a", 0, 0, 0], ["Mn", "6b", 0, 0.5, 0.5], ["Co", "8c", 0.25, 0.25, 0.25]], "relaxed_in": "r²SCAN", "before_relaxation": {"source": "a calculated one from the Alexandria database", "space_group": "Im-3m", "cell": {"a": 5.776}, "sites": [["Ti", "2a", 0, 0, 0], ["Mn", "6b", 0, 0.5, 0.5], ["Co", "8c", 0.25, 0.25, 0.25]]}}, "notes_on_the_results": {"notes": ["The relaxed crystal is itself among the listed phases, one from Alexandria."]}, "run_times": {"relaxation_and_ground_state": ["The learned potential PET-OMat, first guess at the structure, which DFT may not use (8 atoms): 8 s on 4 vCPUs (AMD EPYC).", "r²SCAN single point, 2 runs (8 atoms, spin-polarised): 12 s (5×5×5 k-mesh) and 19 s (8×8×8 k-mesh, light settings) on 4 vCPUs (AMD EPYC).", "r²SCAN relaxation, 3 runs (spin-polarised): from 7 s (8 atoms, 8×8×8 k-mesh, 4 steps) to 35 s (16 atoms, 240 k-points, 6 steps) on 16 vCPUs (AMD EPYC), summing to 53 s.", "r²SCAN single point, 9 runs (spin-polarised): from 11 s to 32 s (both of those: 8 atoms, 8×8×8 k-mesh, light settings) on 4 vCPUs (AMD EPYC), summing to 2.9 min.", "r²SCAN single point, 2 runs (16 atoms, spin-polarised): 13 s (256 k-points, light settings) and 36 s (500 k-points) on 16 vCPUs (AMD EPYC).", "r²SCAN single point with band energies (8 atoms, 10×10×10 k-mesh, bands at 96 k-points, spin-polarised): 12 s on 16 vCPUs (AMD EPYC).", "Together these used 45 vCPU-minutes."]}}